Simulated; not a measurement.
{"formula": "C6H5CuOS", "space_group": "P2_12_12_1", "property": "spin–orbit splittings at the band edges", "method": {"name": "r²SCAN with spin–orbit coupling", "program": "dft", "known_error": "In our tests on 11 semiconductors with no atom heavier than tellurium, r²SCAN's split-off energies were typically 5% under the measured ones (in Carrier and Wei, arXiv:cond-mat/0403409), while its gaps are usually too narrow, and its spin splittings have had only one test against measurement (Sakano et al., arXiv:1205.3005)."}, "notes": ["The bands, and so the gap, were made self-consistent with spin–orbit coupling, with no atom moved.", "The remaining notes are on the crystal's structure and ground state.", "r²SCAN+rVV10 puts Cu's and Ag's filled d levels too high, so such a compound's gap is typically 0.6 to 1.1 eV too narrow, and can close."], "caution": "The crystal's structure or ground state is in some doubt; see the notes after the results.", "values": {"r²SCAN_gap_without_the_coupling_eV": 1.47, "r²SCAN_gap_with_the_coupling_eV": 1.46, "valence_top_at": "Γ", "conduction_bottom_at": "Γ", "valence_spin_splitting_meV": 0, "valence_spin_splitting_coefficient_α_eV_Å": "under 0.05", "conduction_spin_splitting_meV": 0, "conduction_spin_splitting_coefficient_α_eV_Å": "under 0.05"}, "structure": {"cell": {"a": 3.946, "b": 5.084, "c": 28.262}, "sites": [["Cu", "4a", 0.204, -0.1086, 0.264], ["H", "4a", 0.0515, 0.1972, 0.955], ["H", "4a", 0.0774, 1.0635, 0.87], ["H", "4a", 0.0279, 0.2694, 0.3322], ["H", "4a", 0.0474, 0.1352, 0.4168], ["H", "4a", 0.0641, 0.2109, 0.5023], ["C", "4a", 0.0871, 0.8114, 0.0938], ["C", "4a", 0.1001, 0.8862, 0.141], ["C", "4a", 0.0594, 0.7388, 0.6195], ["C", "4a", 0.0735, 0.8122, 0.5723], ["C", "4a", 0.2498, -0.0378, 0.0597], ["C", "4a", 0.276, 0.1127, 0.154], ["O", "4a", 0.2712, 0.1082, 0.5124], ["S", "4a", 0.2114, 0.7721, 0.7136]], "relaxed_in": "r²SCAN+rVV10", "starting_structure": "a measured one from the Crystallography Open Database"}, "ground_state": {"method": "r²SCAN+rVV10", "program": "dft", "energy_above_hull_meV_per_atom": 207, "magnetic_order": "none"}, "notes_on_the_results": {"notes": ["Without the coupling, neither edge is a threefold level that lies clear of the other bands, so no split-off energy is given.", "Spins at the valence edge: the band's two branches lie within 1 meV of each other. Near Γ they have no splitting that is linear in k, or one with a coefficient under 0.05 eV Å. The fit gives about 0.017, which is too small to be resolved here.", "Spins at the conduction edge: the band's two branches lie within 1 meV of each other. Near Γ they have no splitting that is linear in k, or one with a coefficient under 0.05 eV Å.", "The remaining notes are on the crystal's structure and ground state.", "The crystal's relaxation moved far from the starting structure."]}, "run_times": {"this_property": ["r²SCAN single point (56 atoms, 24 k-points): 41 s on 4 vCPUs (AMD EPYC).", "r²SCAN single point (56 atoms, 70 k-points): 23 s on 16 vCPUs (AMD EPYC).", "r²SCAN single point with band energies, 2 runs (56 atoms, 24 k-points): 15 s (bands at 8 k-points) and 38 s (bands at 48 k-points) on 16 vCPUs (AMD EPYC).", "r²SCAN+SOC single point with band energies (56 atoms, 24 k-points, with a search for the band edges over many further k-points): 2.8 min on 16 vCPUs (AMD EPYC).", "Together these used 68 vCPU-minutes."]}}